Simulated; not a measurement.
{"step": "Rh(CO)2* → Rh(CO)* + CO*", "face": "Rh(111)", "about": "Part of a network of reactions for the thermal atomic layer deposition of Rh on itself. The slab was cut from the crystal at rev-vdW-DF2's lattice (a = 3.811 Å), and is 6.6 Å thick, with its lowest 50% of atoms held. In rev-vdW-DF2's tests of this slab with Cl, CO and an adatom, a finer k-mesh than the energies' moved an energy of adsorption by up to 0.01 eV (0.6%), a wider cell (where the site was the same) by 0.04 eV (2.1%), and more held layers by 0.06 eV (3.0%), where the percentages are of those energies' mean size. The clean slab has no moment in rev-vdW-DF2, but r²SCAN+rVV10 has a magnetic state that is 3 meV an atom lower, which isn't used.", "method": "Plane-wave PAW DFT in our DFT code. rev-vdW-DF2 made the structures and vibrations, from starts that learned potentials proposed, and r²SCAN+rVV10, optB88-vdW and RPBE are single points on those structures. optB88-vdW is close kin to rev-vdW-DF2, so their agreement shows little, and RPBE has no dispersion, so it binds large fragments too weakly. A star marks what is adsorbed. Each fragment is alone in its cell on a clean face, where a film that grows is crowded and rough. Energies are electronic, with no zero-point energy unless they say so. The slab is Rh64, with its lowest 32 atoms held, in a cell of 1.01 nm² by 22.5 Å, with a dipole correction. Its k-mesh is 2×2 shifted for structures and 3×3 shifted for energies, which are extrapolated from a Gaussian smearing of 0.2 eV. Each energy had a search for lower electronic states. rev-vdW-DF2's also tested for a magnet, and the other methods have spin only where it found one. Wavenumbers are with the slab held still, so by the reduced mass the stretch of a bond to one of its atoms is too low, by up to about half where that atom is much the lighter. Reactants and products are each at their lowest found, and apart, from runs that aren't among those timed here. Atoms count as bonded within 1.22 times the sum of their covalent radii plus 0.1 Å, and hollows of different stacking aren't told apart.", "search": "The learned potential PET-MAD began 18 scans and 40 guesses with the bonds half made, and refined the lowest, which it also tried at 24 other places. Another learned potential climbed from 32 copies of the lowest tops. DFT tried 3 of the lowest paths, and a lower one may exist. Moves between sites and conformers are taken to be faster than the step. One calculator jumped between all these structures, which is the likely cause of any warning on its trajectory's energy.", "known_errors": ["Against 15 barriers of small molecules on Ru, Rh, Ir and NiAl, derived from measurements (three are those of functionals that match molecular beams, one of them RPBE), the mean absolute error was 0.41 eV (46% of the mean size) in rev-vdW-DF2, 0.50 (55%) in r²SCAN+rVV10, 0.35 (39%) in optB88-vdW and 0.16 (18%) in RPBE. On average rev-vdW-DF2 put the 7 from the gas 0.56 eV (77%) too low, the 5 splittings on the surface 0.29 eV (31%) too low and the 3 recombinations 0.28 eV (22%) too high. In rev-vdW-DF2, 29 differences between them of over 0.2 eV (0.87 on average) were 58% off, and 86% had the right sign. So rev-vdW-DF2 missed our pass mark (0.2 eV and 25%, with differences under 50% off and 85% right in sign). RPBE met it. Trends between faces are barely tested. No measured case had a halogen, a precursor or a large ligand, or was on Mo or a silicide.", "In all 26 whole reactions that were checked against tabulated enthalpies (of metal halides, carbonyls and RuO₄), all four methods put the way from the gaseous precursor to the film too far uphill, by a mean 1.6 to 1.9 eV a molecule (47% to 57% of the mean size). Their spread doesn't show this error, and how it's shared among the steps is unknown.", "A random 162 steps were searched again on PET-MAD alone, about three times as hard and from another seed. In rev-vdW-DF2 its top was over 0.1 eV lower (about 14% of a typical barrier) in 24, and that much higher in 11. Only 10 of the lower ones were converged saddles that lead to the products, and those were at most 0.5 eV lower.", "As a test of the program alone, VASP made r²SCAN+rVV10 single points on the same structures for 1099 steps of smaller fragments without spin. Its barriers differed from our DFT code's by a mean 0.004 eV (0.6% of their mean size), and by at most 0.03."], "outcome": "The top is a saddle that was converged on DFT's forces, with a negative curvature along its mode. DFT relaxations from its two sides gave the structures before and after it. Those could stop at 0.05 eV/Å, so either may be a shelf and no true minimum.", "top_above_the_reactants_eV": {"rev-vdW-DF2": 0.29, "r²SCAN+rVV10": 0.35, "optB88-vdW": 0.24, "RPBE": 0.12, "range": "0.23 eV, 92% of their mean size (0.11 eV without RPBE)"}, "reaction_energy_eV": {"rev-vdW-DF2": 0.16, "r²SCAN+rVV10": 0.25, "optB88-vdW": 0.13, "RPBE": 0.0, "range": "0.25 eV, 185% of their mean size (0.12 eV without RPBE)", "signs": "too near zero to tell"}, "rates": {"about": "By transition-state theory, at kT/h over the highest in free energy of the top and the two sides, with no tunnelling, diffusion or count of equivalent paths. Where two fragments meet, a constant is per site, and is to be multiplied by both coverages. The adsorbate's atoms vibrate harmonically on a rigid slab, with imaginary modes and those under 50 cm⁻¹ raised to that, which understates the entropy of what is loosely bound.", "°C": [200, 300, 400], "forward": {"rev-vdW-DF2_zero_point_change_to_the_top_eV": -0.01, "rev-vdW-DF2_prefactor_over_the_top_at_300_°C_per_s": "9.6e+12", "log10_rate_constant_per_s": {"rev-vdW-DF2": [10.0, 10.6, 11.0], "r²SCAN+rVV10": [9.4, 10.1, 10.5], "optB88-vdW": [10.6, 11.0, 11.4], "RPBE": [11.8, 12.0, 12.2], "range": [2.4, 1.9, 1.7], "range_without_RPBE": [1.2, 0.9, 0.9]}}, "backward": {"rev-vdW-DF2_zero_point_change_to_the_top_eV": 0.0, "rev-vdW-DF2_prefactor_over_the_top_at_300_°C_per_s": "3.0e+12", "log10_rate_constant_per_s": {"rev-vdW-DF2": [11.2, 11.4, 11.6], "r²SCAN+rVV10": [11.4, 11.6, 11.8], "optB88-vdW": [11.4, 11.6, 11.7], "RPBE": [11.2, 11.4, 11.6], "range": [0.2, 0.2, 0.2], "range_without_RPBE": [0.2, 0.2, 0.2]}}}, "in_rev-vdW-DF2": {"apart": {"Rh(CO)2*": "Rh to 3 Rh; C to 1 Rh; C to 3 Rh", "Rh(CO)*": "Rh to 3 Rh; C to 1 Rh", "CO*": "C to 3 Rh"}, "along_the_path": {"before": {"eV_against_the_top_on_the_structures_mesh": -0.24, "parting_Rh1–O3_Å": 2.19, "bonded": "Rh to 3 Rh; C to 3 Rh; C to 1 Rh"}, "top": {"eV_against_the_top_on_the_structures_mesh": 0.0, "parting_Rh1–O3_Å": 3.14, "bonded": "Rh to 3 Rh; C to 2 Rh; C to 1 Rh"}, "after": {"eV_against_the_top_on_the_structures_mesh": -0.17, "parting_Rh1–O3_Å": 3.88, "bonded": "Rh to 3 Rh; C to 3 Rh; C to 1 Rh"}}, "at_the_top": {"bonds_to_the_slab_Å": {"Rh1–Rh(s)": [2.52, 2.53, 2.67], "C2–Rh(s)": [2.0, 2.0], "C4–Rh(s)": [1.98]}, "own_bonds_Å": {"C2–O3": 1.19, "Rh1–C4": 1.94, "C4–O5": 1.18}, "bader_charge_e": -0.35, "bader_charges_e": {"Rh1": 0.21, "C2": 0.77, "O3": -1.08, "C4": 0.82, "O5": -1.07}, "work_function_eV": {"clean": 5.43, "with_it": 5.58}, "d_band_centre_of_the_bonded_atoms_when_clean_eV": -1.77, "largest_move_of_a_slab_atom_Å": 0.17, "wavenumbers_cm-1": "58i 37 80 86 168 176 205 304 335 366 382 400 472 1750 1792", "structure_Å": "Rh1 0.00 0.00 2.07; C2 1.78 -2.57 1.57; O3 1.74 -2.53 2.75; C4 -1.62 1.08 2.14; O5 -2.21 1.54 3.05; Rh(s) -0.27 -1.42 0.01; Rh(s) -1.61 0.95 0.16; Rh(s) 1.15 0.96 0.03; Rh(s) 1.11 -3.75 0.10; Rh(s) 2.48 -1.39 0.11"}}, "notes_on_the_results": {"doubts": ["Rh(CO)2* has a ligand that touches its Rh only by another atom than the usual C, which is 2.59 Å away."]}, "run_times": ["a search for a fragment's poses with the learned potential PET-MAD (69 atoms): 290 s on 16 vCPUs (AMD EPYC).", "a search for a step's saddles with the learned potential PET-MAD (69 atoms): 722 s on 16 vCPUs (AMD EPYC).", "rev-vdW-DF2 search for a saddle and its ends in our DFT code, with the learned potential PET-MAD choosing the steps, 2 runs (69 atoms): 421 to 489 s each on 16 vCPUs (AMD EPYC).", "rev-vdW-DF2 relaxation of a slab in our DFT code (64 atoms): 27 s on 16 vCPUs (AMD EPYC).", "rev-vdW-DF2 single point on a slab in our DFT code, with a search for lower electronic states, 3 runs (64 to 69 atoms): 21 to 254 s each on 16 vCPUs (AMD EPYC).", "r²SCAN+rVV10 single point on a slab in our DFT code, with a search for lower electronic states, 2 runs (64 to 69 atoms): 103 to 115 s each on 16 vCPUs (AMD EPYC).", "optB88-vdW single point on a slab in our DFT code, with a search for lower electronic states, 2 runs (64 to 69 atoms): 36 to 43 s each on 16 vCPUs (AMD EPYC).", "RPBE single point on a slab in our DFT code, with a search for lower electronic states, 2 runs (64 to 69 atoms): 26 to 31 s each on 16 vCPUs (AMD EPYC).", "searches for saddles and their ends with a learned potential, and not DFT (69 atoms): 19 s on one shared H100.", "rev-vdW-DF2 force constants of an adsorbate by finite differences in our DFT code (69 atoms): 314 s on 16 vCPUs (AMD EPYC)."]}